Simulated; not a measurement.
{"fragment": "CHCHCHCHCHC", "formula": "C6H5", "face": "tetragonal MoSi₂(112)", "about": "Part of a network of reactions for the thermal atomic layer deposition of MoSi2 on itself. The slab was cut from the crystal at rev-vdW-DF2's lattice (a = 3.215, c = 7.867 Å), and is 8.3 Å thick, with its lowest 57% of atoms held and Si outermost. In rev-vdW-DF2 it had the lowest surface energy of 19 endings of 9 low-index faces that aren't polar, each in its smallest cell, at chemical potentials midway between those of the film's equilibria with its two neighbouring solids. In rev-vdW-DF2's tests of this slab with Cl, CO and an adatom, a finer k-mesh than the energies' moved an energy of adsorption by up to 0.02 eV (1.8%), a wider cell (where the site was the same) by 0.03 eV (2.3%), and more held layers by 0.09 eV (7.4%), where the percentages are of those energies' mean size. Its outer atoms shift off their symmetric places, in patterns that lie within 0.02 eV a cell of one another. The film is taken to be this form of the crystal, though it may grow in another, or be amorphous.", "method": "Plane-wave PAW DFT. rev-vdW-DF2 made the structures and vibrations, from starts that learned potentials proposed, and r²SCAN+rVV10, optB88-vdW and RPBE are single points on those structures. optB88-vdW is close kin to rev-vdW-DF2, so their agreement shows little, and RPBE has no dispersion, so it binds large fragments too weakly. A star marks what is adsorbed. Each fragment is alone in its cell on a clean face, where a film that grows is crowded and rough. Energies are electronic, with no zero-point energy unless they say so. The slab is Mo24Si60, with its lowest 48 atoms held, in a cell of 1.24 nm² by 25 Å, with a dipole correction. Its k-mesh is 2×2 shifted for structures and 3×3 for energies, which are extrapolated from a Gaussian smearing of 0.2 eV. Each energy had a search for lower electronic states. rev-vdW-DF2's also tested for a magnet, and the other methods have spin only where it found one. Free molecules and solids were relaxed in rev-vdW-DF2 too, in cells and meshes of their own, and each method has one cutoff for them and the slab. Atoms count as bonded within 1.22 times the sum of their covalent radii plus 0.1 Å, and hollows of different stacking aren't told apart. Wavenumbers are with the slab held still, so by the reduced mass the stretch of a bond to one of its atoms is too low, by up to about half where that atom is much the lighter.", "search": "The learned potential PET-MAD relaxed 112 starts, which were made by docking it at random sites. It then tried 96 changes to the lowest. Another learned potential relaxed 144 more starts. DFT relaxed 5 of the proposed structures.", "known_errors": ["Against 9 binding energies of H, O and small molecules on Ru, Rh and Ir, derived from measurements, the mean absolute error was 0.33 eV (29% of the mean size) in rev-vdW-DF2, 0.49 (43%) in r²SCAN+rVV10, 0.33 (29%) in optB88-vdW and 0.29 (25%) in RPBE. In rev-vdW-DF2, all of them were too strong. RPBE's error is mostly that of NH₃ and two alkanes, which it binds too weakly or not at all. In rev-vdW-DF2, 7 differences between them of over 0.2 eV (0.61 on average) were 25% off, and 100% had the right sign. So rev-vdW-DF2 missed our pass mark (0.2 eV and 25%, with differences under 50% off and 85% right in sign). Trends between faces are barely tested. No measured case had a halogen, a precursor or a large ligand, or was on Mo or a compound.", "A random 75 early fragments were searched again, about three times as hard and from another seed. In rev-vdW-DF2 that found a state over 0.1 eV lower (3% of a mean formation energy) in 6 of them, by at most 0.8 eV. The larger ones among them had had about 50 to 65 starts on PET-MAD, where later ones have 112."], "first_starts_that_became_something_else_on_PET-MAD": {"CHCHCHCHCCH*": 5, "cyclo[CCHCHCHCHCH]*": 3, "cyclo[CH(C)CHCHCHCH]*": 3, "CHCHCHCHCC* + H*": 1, "others": 4}, "formation_energy_eV": {"reaction": "6 CH4(g) → CHCHCHCHCHC* + 9.5 H2(g)", "rev-vdW-DF2": 6.42, "r²SCAN+rVV10": 7.23, "optB88-vdW": 6.3, "RPBE": 8.11, "range": "1.81 eV, 26% of their mean size (0.93 eV without RPBE)", "signs": "agree"}, "in_rev-vdW-DF2": {"bonded": "C to 1 Mo and 2 Si; C to 1 Mo; C to 1 Si", "bonds_to_the_slab_Å": {"C1–Si(s)": [1.85, 1.87], "C1–Mo(s)": [2.3], "C2–Mo(s)": [2.58], "C10–Si(s)": [1.88]}, "own_bonds_Å": {"C1–C2": 1.41, "C2–C4": 1.45, "C4–C6": 1.36, "C6–C8": 1.44, "C8–C10": 1.36}, "bader_charge_e": -2.3, "bader_charges_e": {"C1": -1.54, "C2": -0.11, "C4": -0.03, "C6": -0.01, "C8": -0.01, "C10": -0.73}, "work_function_eV": {"clean": 4.58, "with_it": 4.23}, "d_band_centre_of_the_bonded_atoms_when_clean_eV": -0.28, "largest_move_of_a_slab_atom_Å": 0.53, "poses_and_their_eV_above_it_on_the_structures_mesh": [["C to 1 Mo and 2 Si; C to 1 Mo; C to 1 Si", 0.0], ["C to 1 Mo and 2 Si; C to 1 Si (×2)", 0.12], ["C to 1 Mo and 2 Si; C to 1 Si", 0.18], ["C to 1 Mo and 2 Si; C to 1 Mo and 1 Si; C to 1 Si (×3)", 0.21], ["C to 1 Mo and 2 Si; C to 1 Mo; C to 1 Si; C to 1 Mo and 1 Si", 0.36]], "structure_Å": "C1 0.00 0.00 0.62; C2 -0.50 -1.04 1.43; H3 -1.58 -1.04 1.66; C4 0.34 -1.78 2.35; H5 1.37 -1.43 2.45; C6 -0.08 -2.79 3.16; H7 0.61 -3.16 3.92; C8 -1.37 -3.42 3.09; H9 -1.68 -3.96 3.99; C10 -2.19 -3.48 2.00; H11 -3.10 -4.07 2.12; Mo(s) -0.17 -1.54 -1.08; Si(s) -1.08 1.06 -0.46; Si(s) 1.79 0.00 0.08; Si(s) -1.94 -3.03 0.19"}, "run_times": ["a search for a fragment's poses with the learned potential PET-MAD (95 atoms): 1,259 s on 16 vCPUs (AMD EPYC).", "relaxations with a learned potential, and not DFT (95 atoms): 26 s on one shared H100.", "rev-vdW-DF2 relaxation of a slab, 6 runs (84 to 95 atoms): 23 to 212 s each on 16 vCPUs (AMD EPYC).", "rev-vdW-DF2 single point on a slab, with a search for lower electronic states, 3 runs (84 to 95 atoms): 16 to 251 s each on 16 vCPUs (AMD EPYC).", "r²SCAN+rVV10 single point on a slab, with a search for lower electronic states, 2 runs (84 to 95 atoms): 92 to 158 s each on 16 vCPUs (AMD EPYC).", "optB88-vdW single point on a slab, with a search for lower electronic states, 2 runs (84 to 95 atoms): 29 to 54 s each on 16 vCPUs (AMD EPYC).", "RPBE single point on a slab, with a search for lower electronic states, 2 runs (84 to 95 atoms): 41 to 44 s each on 16 vCPUs (AMD EPYC).", "rev-vdW-DF2 force constants of an adsorbate by finite differences in the DFT code, 2 runs (95 atoms): 496 to 673 s each on 16 vCPUs (AMD EPYC)."]}